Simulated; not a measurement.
{"formula": "Ba3SrP2N6", "space_group": "P-3m1", "property": "effective masses", "method": {"name": "r²SCAN without spin–orbit coupling or phonons, as the bare bands' conductivity masses, averaged over each edge's carriers at 300 K", "program": "The DFT code and BoltzTraP2 26.3.1"}, "notes": ["A carrier's mass is the harmonic mean over directions.", "The distance to the next band is the least at one k-point, among the states within 0.1 eV of the edge."], "caution": "Some of these results are doubtful; see the notes after them.", "values": {"electron_mass_mₑ": 0.45, "electron_masses_by_direction_mₑ": {"in the ab plane": 0.75, "along c": 0.25}, "electron_density_of_states_mass_mₑ": 0.51, "effective_density_of_conduction_states_at_300_K_per_cm3": 9e+18, "conduction_bottom_at": "Γ", "distance_to_the_next_conduction_band_eV": 1.58, "hole_mass_mₑ": 1.0, "hole_masses_by_direction_mₑ": {"in the ab plane": 0.71, "along c": 10}, "hole_density_of_states_mass_mₑ": 1.6, "effective_density_of_valence_states_at_300_K_per_cm3": 4.9e+19, "valence_top_at": "Γ", "distance_to_the_next_valence_band_eV": 0.09}, "structure": {"cell": {"a": 6.107, "c": 7.198}, "sites": [["Ba", "1a", 0, 0, 0], ["Ba", "2d", "1/3", "2/3", 0.2928], ["Sr", "1b", 0, 0, 0.5], ["P", "2d", "1/3", "2/3", 0.7387], ["N", "6i", 0.1842, 0.8158, 0.7308]], "relaxed_in": "r²SCAN", "starting_structure": "a calculated one from the Alexandria database"}, "ground_state": {"method": "r²SCAN", "program": "dft", "energy_above_hull_meV_per_atom": 65, "magnetic_order": "none"}, "notes_on_the_results": {"notes": ["The gap of these bands, 0.97 eV, is well under HSE06's with spin–orbit coupling, 1.67, so a light band's mass is probably too light.", "The remaining notes are on the crystal's structure and ground state.", "At its size, the gap in r²SCAN is typically 20 to 40% too narrow, by our tests, and can be under half the real one."], "on_the_method": {"known_error": "These bands' gap is far from HSE06's, which our tests don't cover, and a light band's mass can then be off by a factor of two or more."}}, "run_times": {"this_property": ["r²SCAN single point with band energies, 2 runs (12 atoms, 5×5×5 k-mesh): 14 s (bands at 38 k-points) and 16 s (bands at 55 k-points) on 4 vCPUs (AMD EPYC).", "r²SCAN single point with band energies, 4 runs (12 atoms, 5×5×5 k-mesh): from 10 s (bands at 99 k-points) to 11 s (bands at 320 k-points) on 16 vCPUs (AMD EPYC), summing to 42 s.", "BoltzTraP2, band interpolation and Boltzmann transport (12 atoms, 3 bands, 347 irreducible k-points): 14 s on 4 vCPUs (AMD EPYC).", "Together these used 14 vCPU-minutes."]}}